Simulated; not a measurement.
{"material": "amorphous Ge₃₁Sb₂₁Se₂₆.₄Te₂₁.₆", "family": "chalcogenide glasses", "design": {"Ge": 31, "As": 0, "Sb": 21, "Si": 0, "Ga": 0, "chalcogens": {"Se": 55, "Te": 45}}, "nominal_atomic_percent": {"Ge": 31, "Sb": 21, "Se": 26.4, "Te": 21.6}, "method": "A learned potential (a NEP fitted to r²SCAN-D3) cooled 16 melts of about 400 atoms from 1400 K at 0.5 K/ps in LAMMPS. The melts were cooled under 0.1 GPa, which was then released. The densities and neighbours are the potential's, at 300 K, over the 16 that stayed amorphous. The mean coordination counts an atom's neighbours, which lie within 1.18 times the sum of the covalent radii. The neighbours are counted in the same way. The rest are means over small cells, which the potential quenched faster. r²SCAN-D3 in the DFT code relaxed the atoms without spin, in a cell whose volume the potential had set, and HSE06 was run on the result. A gap lies between a cell's highest filled and lowest empty levels at Γ. The gap without tail states leaves about four orbitals per hundred atoms out of each band. The formation energy is from the elements' crystals, with no correction. The quench is many orders of magnitude faster than any real melt's, and the glass has no hydrogen or pores, so a deposited film may be denser or lighter. This composition may crystallise or unmix when it is really melted. In tests r²SCAN-D3 lowered the potential's resting cells by 20 to 75 meV/atom, so the potential's structures are approximate.", "check_against_measurements": {"summary": "This method's density was compared with 44 bulk chalcogenide glasses. It was 5% low on average and 12% low at worst, and a change between any two was off by 4.4% (root mean square). Between like glasses of one series it did no better than keeping the volume of an atom constant. The error follows the composition, for a reason that is unchecked. Ge–As–Se glasses with at most 25% Ge and at least 60% Se were 6 to 10% too light and GeS₂ 12%, while selenides with 33 to 40% Ge were within 2%, glasses with Ga within about 3%, and tellurides 0 to 5% too light. The number density is the same quantity over the known mean mass, so it has the same errors. No deposited film was compared, and nor was any gap, formation energy or coordination number.", "properties": {"density": {"bar": "met", "least_change_taken_as_resolved": "13%"}, "number density": {"bar": "met", "least_change_taken_as_resolved": "13%"}}}, "density_g_per_cm3": {"mean": 5.251, "standard_error": 0.008}, "atoms_per_nm3": {"mean": 32.77, "standard_error": 0.052}, "mean_coordination": {"mean": 3.028, "standard_error": 0.006}, "formation_energy_ev_per_atom": {"mean": -0.037, "standard_error": 0.004}, "r2scan_gap_ev": {"mean": 0.534, "standard_error": 0.064}, "r2scan_gap_without_tail_states_ev": {"mean": 1.069, "standard_error": 0.046}, "hse06_gap_ev": {"mean": 0.762, "standard_error": 0.077}, "hse06_gap_without_tail_states_ev": {"mean": 1.364, "standard_error": 0.051}, "each_glass_density_g_per_cm3": [5.222, 5.228, 5.241, 5.313, 5.225, 5.31, 5.246, 5.2, 5.276, 5.235, 5.248, 5.285, 5.244, 5.266, 5.225, 5.246], "neighbours": {"Ge": {"Ge": {"number": 0.803, "distance_angstrom": 2.538}, "Sb": {"number": 0.452, "distance_angstrom": 2.746}, "Se": {"number": 1.384, "distance_angstrom": 2.473}, "Te": {"number": 1.098, "distance_angstrom": 2.73}}, "Sb": {"Ge": {"number": 0.667, "distance_angstrom": 2.746}, "Sb": {"number": 0.876, "distance_angstrom": 2.964}, "Se": {"number": 0.839, "distance_angstrom": 2.707}, "Te": {"number": 1.004, "distance_angstrom": 2.957}}, "Se": {"Ge": {"number": 1.625, "distance_angstrom": 2.473}, "Sb": {"number": 0.667, "distance_angstrom": 2.707}, "Te": {"number": 0.001, "distance_angstrom": 2.671}}, "Te": {"Ge": {"number": 1.576, "distance_angstrom": 2.73}, "Sb": {"number": 0.976, "distance_angstrom": 2.957}, "Se": {"number": 0.001, "distance_angstrom": 2.671}, "Te": {"number": 0.009, "distance_angstrom": 3.121}}}, "small_cells": {"asked": 6, "relaxed": 6, "with_hse06": 6, "whose_relaxation_ended_early": 0, "with_crystalline_order": 0}, "run_times": ["a learned potential's quench at 0.5 K/ps in LAMMPS, 4 melts to a run, 4 runs (400 to 401 atoms): 6,470 to 7,180 s each on 4 vCPUs (AMD EPYC).", "a learned potential's quench of 6 small cells in LAMMPS (78 atoms): 269 s on 4 vCPUs (AMD EPYC).", "r²SCAN-D3 relaxation, 6 runs (77 to 84 atoms): 132 to 286 s each on 16 vCPUs (AMD EPYC, Intel Xeon).", "r²SCAN-D3 single point, 6 runs (77 to 84 atoms): 11 to 26 s each on 16 vCPUs (AMD EPYC, Intel Xeon).", "HSE06 single point, 6 runs (77 to 84 atoms): 30 to 105 s each on 16 vCPUs (AMD EPYC, Intel Xeon)."]}